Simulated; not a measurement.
{"reaction": "Be(OEt)2 → BeH(OEt) + MeCHO", "what": "β-Hydride elimination from OEt in diethoxoberyllium, in the gas", "ligands": {"OEt": "ethoxo"}, "about": "Each species is calculated as one uncharged molecule in vacuum, in its lowest form found, whatever its form in a real solid, liquid or vapour. Molecules are chosen to fill series, and some have never been made.", "series": ["β-Hydride elimination from OEt in M(OEt)2, in the gas", "β-Hydride elimination from X in BeX2, in the gas"], "method": {"program": "The DFT code, in Gaussian basis sets, with all electrons and scalar relativity (X2C).", "structures": "Shapes, conformers and spins were searched with the learned potential OrbMol-v2. The lowest few of each spin were then relaxed in PBE0-D3(BJ), which also gave the harmonic vibrations. That used x2c-TZVPPall on C and H, and the energies' basis on other atoms.", "energies": "Single points on those structures, each with a search for lower electronic states, in x2c-TZVPPall (quadruple zeta from K on) with added diffuse functions, and with no counterpoise correction. Open shells are unrestricted, and so is a singlet where that lowers it. Each species has the spin that is lowest in ωB97M-V, which is the main method. ωB97M(2) is a double hybrid.", "CCSD(T)": "On restricted Hartree–Fock orbitals, in x2c-TZVPPall, plus MP2's change on going to x2c-QZVPPall with added diffuse functions. Hf to Hg instead have cc-pwCVTZ-PP and cc-pwCVQZ-PP, with core potentials. The valence is correlated, with any shells just under it, and the rest is frozen. It isn't extrapolated to a complete basis.", "thermal_terms": "An ideal gas at 1 bar, of rigid rotors with PBE0-D3(BJ)'s unscaled harmonic vibrations. The entropy of modes under about 100 cm⁻¹ is damped by Grimme's formula. Only one conformer counts, so entropies and free energies of floppy molecules are rough. All the methods share these terms, and the spin–orbit shift.", "charges_and_bond_orders": "Intrinsic charges and spin populations come from the DFT code's own form of intrinsic atomic orbitals, and bond orders are Wiberg–Mayer indices in similar orbitals.", "spin_orbit_coupling": "Only degenerate radicals' first-order lowering is counted, from their PBE0 orbitals, or for a free atom from the DFT code's built-in PBE atom."}, "check_against_measurements": "This kind of step is unchecked, as the check had no such case. On 16 measured enthalpies of reductive elimination (of H2, CH4, SiH4 or a halogen, mostly from groups 13 and 14), ωB97M-V is off by a mean of 11 kJ/mol (3.7%), and passes the marks that were set beforehand.", "check_of_the_search": "Of 139 random reactions that were searched again, with 2.5 times the effort and other random starts, 0 of 263 species and 2 of 32 saddles came out over 4 kJ/mol lower. The largest fall in a barrier was 41 kJ/mol (13%). The reaction enthalpies moved by a mean of 0.1 kJ/mol (0.04%). That leaves out 1 whose repeat hadn't ended.", "products_less_reactants": {"enthalpy_at_298_K_kJ_per_mol": {"ωB97M-V": 194.7, "PBE0-D3(BJ)": 203.9, "r²SCAN-D4": 201.0, "ωB97M(2)": 192.3, "CCSD(T)": 200.6}, "agreement": "The 5 values agree on its sign. They span 12 kJ/mol, or 6% of ωB97M-V's.", "its_parts_kJ_per_mol": {"ωB97M-V electronic energy": 215.7, "spin–orbit shift": 0.0, "PBE0-D3(BJ) zero-point energy": -23.1, "heating to 298 K": 2.0}, "PBE0-D3(BJ)_entropy_at_298_K_J_per_mol_K": 163, "ωB97M-V_Gibbs_energy_at_1_bar_kJ_per_mol": {"298 K": 146, "500 K": 110, "700 K": 74}, "D3(BJ)_dispersion's_part_of_PBE0's_value_kJ_per_mol": 6.4}, "barrier": {"path": "One step, in the reactant's spin, in which a hydrogen moves from the ligand's β carbon to the centre, through a four-membered ring. No other mechanism was searched, and one may be faster.", "search": "It's the lowest found in 32 tries with the learned potential OrbMol-v2, refined in PBE0-D3(BJ). Only the potential's own saddle, which lies close by, was followed downhill to both sides.", "check_against_measurements": "This reaction counts as unchecked, as the check had too few cases like it. A check on 9 measured activation energies (of β-hydride elimination from alkyls of B, Al and Ga, and of the decay of SiH4, Si2H6 and GeH4) missed its marks, as only 5 gave a saddle in PBE0. With ωB97M-V added for such saddles, 9 of the same cases give one, and ωB97M-V is off by a mean of 10 kJ/mol (6.3%), and most on Si2H6, whose saddle lies under its products. Its changes between like molecules are 83% off, and too few are clear for a verdict.", "notes": ["In enthalpy the saddle lies below the separate products, so parting those takes more than this barrier."], "from_the_separate_reactants_to_the_saddle_without_tunnelling": {"enthalpy_at_298_K_kJ_per_mol": {"ωB97M-V": 181.7, "PBE0-D3(BJ)": 183.6, "r²SCAN-D4": 175.1, "ωB97M(2)": 182.4, "CCSD(T)": 190.0}, "agreement": "The 5 values agree on its sign. They span 15 kJ/mol, or 8% of ωB97M-V's.", "its_parts_kJ_per_mol": {"ωB97M-V electronic energy": 200.2, "spin–orbit shift": 0.0, "PBE0-D3(BJ) zero-point energy": -17.2, "heating to 298 K": -1.3}, "PBE0-D3(BJ)_entropy_at_298_K_J_per_mol_K": -8, "ωB97M-V_Gibbs_energy_at_1_bar_kJ_per_mol": {"298 K": 184, "500 K": 184, "700 K": 183}, "D3(BJ)_dispersion's_part_of_PBE0's_value_kJ_per_mol": -0.8}, "saddle_in_PBE0-D3(BJ)": {"imaginary_wavenumber_cm⁻¹": 236, "breaking": [{"bond": "C–H", "length_Å": 2.257, "order": 0.12}, {"bond": "Be–O", "length_Å": 1.704, "order": 0.14}], "forming": [{"bond": "Be–H", "length_Å": 1.396, "order": 0.44}], "moving_hydrogen's_intrinsic_charge_e": -0.61, "centre's_intrinsic_charge_e": 1.52, "atoms_Å": "Be 0.000 0.000 0.000; C -0.493 0.094 3.314; C -0.426 -0.708 2.078; O 0.593 -0.803 1.381; H -0.615 -0.590 4.161; H 0.397 0.705 3.446; H -1.392 0.714 3.281; H -1.306 -1.323 1.848; H -1.304 0.391 0.313; C 3.175 0.991 -1.186; C 2.233 -0.194 -1.243; O 0.906 0.208 -1.108; H 4.210 0.676 -1.341; H 3.109 1.488 -0.215; H 2.914 1.719 -1.956; H 2.517 -0.921 -0.468; H 2.352 -0.704 -2.208"}}, "rates": {"method": "Transition-state theory for this one path, with no tunnelling or recrossing. It's capped where the step or its reverse would outrun the collisions of hard spheres 5 Å across. It's the forward rate alone, in the high-pressure limit, so a small molecule at a reactor's pressure can be far slower, and a surface far faster. The rates aren't checked against measurements, and an error of 10 kJ/mol changes one 8-fold at 300 °C. The methods share their entropies, whose error can be tenfold too, and isn't in the spread.", "200 °C": {"log10_of_the_rate_per_s": {"ωB97M-V": -7.3, "PBE0-D3(BJ)": -7.5, "r²SCAN-D4": -6.6, "ωB97M(2)": -7.4, "CCSD(T)": -8.2}, "spread_across_methods_in_powers_of_ten": 1.7, "in_ωB97M-V": {"set_by": "the saddle", "ΔH_kJ_per_mol": 182, "log10_of_the_prefactor_of_exp(−ΔH/RT)_per_s": 12.8}}, "300 °C": {"log10_of_the_rate_per_s": {"ωB97M-V": -3.6, "PBE0-D3(BJ)": -3.8, "r²SCAN-D4": -3.0, "ωB97M(2)": -3.7, "CCSD(T)": -4.4}, "spread_across_methods_in_powers_of_ten": 1.4, "in_ωB97M-V": {"set_by": "the saddle", "ΔH_kJ_per_mol": 182, "log10_of_the_prefactor_of_exp(−ΔH/RT)_per_s": 12.9}}, "400 °C": {"log10_of_the_rate_per_s": {"ωB97M-V": -1.1, "PBE0-D3(BJ)": -1.2, "r²SCAN-D4": -0.5, "ωB97M(2)": -1.1, "CCSD(T)": -1.7}, "spread_across_methods_in_powers_of_ten": 1.2, "in_ωB97M-V": {"set_by": "the saddle", "ΔH_kJ_per_mol": 182, "log10_of_the_prefactor_of_exp(−ΔH/RT)_per_s": 13.1}}}, "species": [{"species": "Be(OEt)2", "name": "diethoxoberyllium", "formula": "C4H10BeO2", "spin": "singlet", "starts_relaxed": {"by the learned potential": 32, "by DFT, until clearly higher": 3}, "in_PBE0-D3(BJ)": {"bonds_to_the_centre": [{"ligand": "OEt", "count": 2, "distances_Å": {"Be–O": 1.413}, "bond_order": 0.44, "relaxed_force_constant_N_per_m": 408, "ligand's_intrinsic_charge_e": -0.83}], "angles_degrees": {"O–Be–O": [176]}, "centre's_charge_e": {"intrinsic": 1.66, "Bader": 1.72}, "dipole_moment_D": 1.31, "highest_filled_level_eV": -7.69, "orbital_gap_eV": 7.41, "zero_point_energy_kJ_per_mol": 375.2, "entropy_at_298_K_J_per_mol_K": 404, "strongest_harmonic_infrared_bands_[cm⁻¹,km/mol]": [[337, 113], [1382, 111], [1595, 858], [3012, 161], [3118, 142]], "atoms_Å": "Be 0.000 0.000 0.000; C 0.171 -2.011 2.417; C -1.029 -1.120 2.178; O -0.879 -0.300 1.065; H 0.342 -2.667 1.560; H 1.071 -1.412 2.578; H 0.021 -2.639 3.298; H -1.927 -1.735 2.048; H -1.204 -0.491 3.059; C 2.585 1.758 -0.370; C 1.915 1.038 -1.520; O 0.800 0.308 -1.123; H 3.456 2.319 -0.716; H 2.921 1.046 0.388; H 1.894 2.462 0.101; H 2.630 0.359 -1.999; H 1.610 1.764 -2.284"}}, {"species": "BeH(OEt)", "name": "ethoxohydridoberyllium", "formula": "C2H6BeO", "spin": "singlet", "starts_relaxed": {"by the learned potential": 32, "by DFT, until clearly higher": 1}, "in_PBE0-D3(BJ)": {"bonds_to_the_centre": [{"ligand": "H", "count": 1, "distances_Å": {"Be–H": 1.334}, "bond_order": 0.67, "relaxed_force_constant_N_per_m": 243, "ligand's_intrinsic_charge_e": -0.55}, {"ligand": "OEt", "count": 1, "distances_Å": {"Be–O": 1.377}, "bond_order": 0.41, "relaxed_force_constant_N_per_m": 579, "ligand's_intrinsic_charge_e": -0.86}], "angles_degrees": {"H–Be–O": [179]}, "centre's_charge_e": {"intrinsic": 1.41, "Bader": 1.66}, "dipole_moment_D": 1.76, "highest_filled_level_eV": -8.34, "orbital_gap_eV": 8.17, "zero_point_energy_kJ_per_mol": 206.4, "entropy_at_298_K_J_per_mol_K": 305, "strongest_harmonic_infrared_bands_[cm⁻¹,km/mol]": [[552, 351], [1386, 68], [1408, 131], [1458, 194], [2168, 269]], "atoms_Å": "Be 0.000 0.000 0.000; H -1.048 0.639 0.522; C 3.328 -0.164 -1.193; C 2.236 -1.204 -1.071; O 1.075 -0.671 -0.539; H 3.573 0.253 -0.214; H 4.232 -0.610 -1.612; H 3.012 0.651 -1.845; H 2.574 -2.029 -0.434; H 2.015 -1.631 -2.056"}}, {"species": "MeCHO", "name": "acetaldehyde", "formula": "C2H4O", "smiles": "CC=O", "spin": "singlet"}], "run_times": ["search over shapes, conformers and spins, with the learned potential OrbMol-v2, 3 runs (7 to 17 atoms): 18 to 112 s each on 4 vCPUs (AMD EPYC).", "PBE0-D3(BJ) relaxations and vibrations, in the DFT code (17 atoms): 94 s on 8 vCPUs (AMD EPYC).", "single points in four functionals, with PBE0's charges and bond orders, in the DFT code, 2 runs (17 atoms): 64 to 70 s each on 8 vCPUs (AMD EPYC).", "PBE0-D3(BJ) relaxations and vibrations, in the DFT code, 2 runs (7 to 10 atoms): 23 to 44 s each on 4 vCPUs (AMD EPYC).", "single points in four functionals, with PBE0's charges and bond orders, in the DFT code, 2 runs (7 to 10 atoms): 18 to 41 s each on 4 vCPUs (AMD EPYC).", "CCSD(T) in a triple-zeta basis, and MP2 in a quadruple-zeta one, in the DFT code, 2 runs (17 atoms): 110 to 117 s each on 16 vCPUs (AMD EPYC).", "CCSD(T) in a triple-zeta basis, and MP2 in a quadruple-zeta one, in the DFT code (10 atoms): 20 s on 8 vCPUs (AMD EPYC).", "CCSD(T) in a triple-zeta basis, and MP2 in a quadruple-zeta one, in the DFT code (7 atoms): 10 s on 4 vCPUs (AMD EPYC).", "search for the saddle point, with the learned potential OrbMol-v2 (17 atoms): 433 s on 4 vCPUs (AMD EPYC).", "PBE0-D3(BJ) saddle search and vibrations, in the DFT code (17 atoms): 42 s on 8 vCPUs (AMD EPYC)."]}